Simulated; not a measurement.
{"guest": "Cl", "face": "CoSi₂(110)", "about": "Cl on the face and between the atoms under it. That bears on whether it gathers at the face of a growing film of CoSi2, or is buried in it. The face was cut from the crystal with a = 5.35 Å, with Co and Si outermost.", "coverage": "1 Cl atom in the cell, or 1.2 on each nm²", "method": "Plane-wave PAW DFT in VASP 6.6.1, with its usual datasets at 450 eV. rev-vdW-DF2 made the structures, from the proposals of the learned potential PET-MAD. RPBE, BEEF-vdW and r²SCAN+rVV10 are single points on those, with all lengths scaled to each one's own lattice. The face is an ideal one, in a small cell with no other defect, and energies are electronic unless they say otherwise. The slab is Co24Si48, 9.5 Å thick with its lowest 24 atoms held, in a cell of 0.81 nm² by 23 Å. Its k-mesh is 2×2 shifted for structures and 4×4 shifted for energies, which are extrapolated from a Gaussian smearing of 0.2 eV, and have a dipole correction. The slab's runs have no spin, and each state was tested for a magnet from one start in rev-vdW-DF2. Against rev-vdW-DF2's, lengths are +0.7% in RPBE, +0.2% in BEEF-vdW, -0.7% in r²SCAN+rVV10. A depth is measured from the surface that a ball of radius 4 Å traces as it rolls over the film's nuclei. An atom is on the face where that is negative, shallow down to 2.15 Å, and deep from there to 4.3 Å.", "search": "PET-MAD relaxed 126 starts of the atom, on the face and under it, and found 15 minima that leave the other atoms on their sites. DFT relaxed the lowest few of each zone, and also started in up to three shallow holes where PET-MAD has no minimum. A zone's state is the lowest that ended there. Any structure in which whole planes of the film had slid was set aside, even if lower, since these values are for the unfaulted film. PET-MAD then tried 96 bands between near minima, and 48 pushes of the atom. A top is the highest saddle that DFT converged on the lowest route that was found between two states, and was followed down on both sides. A route may begin at any site on the face whose depth is less than −0.8 Å, since moves along the face are taken to be easier. A lower state or route may exist, and a hop this near the face needn't have the bulk's barrier. Last, as a test, each buried state with a film atom over 0.6 Å off its clean site was shaken at random, by about 0.08 Å an atom, and relaxed again. One such shake can miss an unstable state.", "known_errors": ["Our check against measurements, mostly quoted ones, had only lone atoms in pure metals, with no halogen and only two on a lattice site. It added the interstitials' zero-point energies. For the deepest H's energy against the enthalpy of solution in the bulk, in 14 cases (H), rev-vdW-DF2 was off by a mean 0.11 eV (24% of their mean size), and by 21% in the changes between them, which met our mark. The first figure is 42% in RPBE, 52% in BEEF-vdW and 23% in r²SCAN+rVV10. For the face's state against the deepest, beside the enthalpy of segregation, in 15 cases (C, S, Si and H), rev-vdW-DF2 was off by a mean 0.29 eV (23% of their mean size), and by 56% in the changes between them, which missed our mark. The first figure is 25% in RPBE, 25% in BEEF-vdW and 30% in r²SCAN+rVV10. Those on a lattice site were off by 0.70 eV (50%) and 0.75 eV (79%), against measurements that we had marked beforehand as weak.", "For the barriers against measured ones, most of which are of diffusion in the bulk and were set beside the inner hop's, in 15 cases (C, H, N and O), rev-vdW-DF2 was off by a mean 0.24 eV (18% of their mean size), and by 34% in the changes between them, which missed our mark. The first figure is 17% in RPBE, 19% in BEEF-vdW and 19% in r²SCAN+rVV10.", "In random samples, the differences between a case's states and tops moved by a mean 0.01 eV (1% of their mean size) and at most 0.10 eV, in 174 cases, with two more k-points each way in rev-vdW-DF2. Lone atoms' formation energies then moved by a mean 0.01 eV (1% of their mean size) and at most 0.14 eV, in 171 cases. The Bader charges' grid wasn't tested.", "Our DFT code, a second code with its own datasets, differed on the energies between states and tops by a mean 0.02 eV (1% of their mean size) and at most 0.14 eV, in 122 cases, and in r²SCAN+rVV10 by a mean 0.02 eV (1% of their mean size) and at most 0.15 eV, in 122 cases. It didn't repeat the formation energies.", "On lattice sites, a larger slab moved those differences in rev-vdW-DF2 by a mean 0.11 eV (13% of their mean size) and at most 0.53 eV, in 18 cases, and the formation energies by a mean 0.09 eV (5% of their mean size) and at most 0.59 eV, in 20 cases.", "Between the atoms, a larger slab moved those differences in rev-vdW-DF2 by a mean 0.08 eV (4% of their mean size) and at most 0.37 eV, in 9 cases, and the formation energies by a mean 0.05 eV (4% of their mean size) and at most 0.20 eV, in 9 cases.", "With three times the starts, on the same potential, 1 of 119 states and 1 of 15 tops were new or over 0.05 eV lower."], "states": {"on the face": {"formation_energy_eV": {"from": "HCl less ½ H2, in the gas", "rev-vdW-DF2": -1.1, "RPBE": -0.67, "BEEF-vdW": -0.95, "r²SCAN+rVV10": -1.16, "range": "0.49 eV, 51% of their mean size", "signs": "agree"}, "in_rev-vdW-DF2": {"depth_Å": -2.13, "height_over_the_clean_face's_outermost_atoms_Å": 1.83, "nearest_neighbours_Å": {"Si": [2.22], "Co": [2.38]}, "bader_charge_e": -0.64, "largest_move_of_a_film_atom_Å": 0.14, "strain_energy_of_the_film_without_its_guests_on_the_structures_mesh_eV": 0.13, "wavenumbers_cm-1": "107 123 249", "it_and_its_neighbours_Å": "Cl 0.00 0.00 1.83; Si 1.04 -0.55 -0.06; Co 0.07 1.62 0.07"}}, "shallow": {"formation_energy_eV": {"from": "HCl less ½ H2, in the gas", "rev-vdW-DF2": 5.16, "RPBE": 5.78, "BEEF-vdW": 5.52, "r²SCAN+rVV10": 5.93, "range": "0.77 eV, 14% of their mean size", "signs": "agree"}, "energy_over_that_on_the_face_eV": {"rev-vdW-DF2": 6.25, "RPBE": 6.45, "BEEF-vdW": 6.47, "r²SCAN+rVV10": 7.09, "range": "0.84 eV, 13% of their mean size", "signs": "agree"}, "in_rev-vdW-DF2": {"depth_Å": 1.66, "height_over_the_clean_face's_outermost_atoms_Å": -2.34, "nearest_neighbours_Å": {"Co": [2.06, 2.31], "Si": [2.17, 2.17]}, "bader_charge_e": -0.89, "largest_move_of_a_film_atom_Å": 0.86, "strain_energy_of_the_film_without_its_guests_on_the_structures_mesh_eV": 3.67, "wavenumbers_cm-1": "221 299 394", "it_and_its_neighbours_Å": "Cl 0.00 0.00 -2.34; Co -1.64 1.16 -1.86; Si 1.82 1.01 -1.73; Si -0.34 -2.05 -1.73; Co 1.85 -1.31 -1.88"}}, "deep": {"formation_energy_eV": {"from": "HCl less ½ H2, in the gas", "rev-vdW-DF2": 4.68, "RPBE": 5.24, "BEEF-vdW": 4.95, "r²SCAN+rVV10": 5.33, "range": "0.65 eV, 13% of their mean size", "signs": "agree"}, "energy_over_that_on_the_face_eV": {"rev-vdW-DF2": 5.77, "RPBE": 5.9, "BEEF-vdW": 5.9, "r²SCAN+rVV10": 6.49, "range": "0.72 eV, 12% of their mean size", "signs": "agree"}, "in_rev-vdW-DF2": {"depth_Å": 2.27, "height_over_the_clean_face's_outermost_atoms_Å": -2.07, "nearest_neighbours_Å": {"Co": [2.08], "Si": [2.15, 2.16]}, "bader_charge_e": -0.87, "largest_move_of_a_film_atom_Å": 1.08, "strain_energy_of_the_film_without_its_guests_on_the_structures_mesh_eV": 3.67, "wavenumbers_cm-1": "165 324 391", "it_and_its_neighbours_Å": "Cl 0.00 0.00 -2.07; Co -0.28 0.21 -4.12; Si 0.64 1.70 -0.92; Si -1.38 -1.15 -0.88"}}}, "barriers": {"rates": "By transition-state theory for one atom, at kT/h over the highest in free energy of the top and the two states, with no tunnelling or count of equivalent paths. Only that atom vibrates, harmonically and as in rev-vdW-DF2, with modes under 50 cm⁻¹ raised to that. At a top it has the two modes across its own motion.", "°C": [200, 300, 400], "from the face to the shallow state": {"route": "PET-MAD's route has 4 saddles, of which DFT tried the highest 1. DFT tried the tops of 3 routes.", "inward": {"barrier_eV": {"rev-vdW-DF2": 6.27, "RPBE": 6.45, "BEEF-vdW": 6.47, "r²SCAN+rVV10": 7.09, "range": "0.82 eV, 12% of their mean size"}, "rev-vdW-DF2_zero_point_change_to_the_top_eV": 0.0, "rev-vdW-DF2_prefactor_at_300_°C_per_s": "1.4e+12", "log10_rate_constant_per_s": {"rev-vdW-DF2": [-54.6, -43.0, -34.8], "RPBE": [-56.6, -44.6, -36.1], "BEEF-vdW": [-56.9, -44.8, -36.2], "r²SCAN+rVV10": [-63.5, -50.2, -40.9], "range": [8.9, 7.2, 6.1]}}, "outward": {"no_single_barrier_or_rate": "On PET-MAD the route passes a minimum 5.4 eV under this state, at a depth of -2.0 Å, from which it has to climb 1.2 eV. If it is that deep, it would hold the atom, and the top's height wouldn't give the time that this way takes.", "top_over_this_state_eV": {"rev-vdW-DF2": 0.01, "RPBE": -0.01, "BEEF-vdW": -0.01, "r²SCAN+rVV10": -0.01, "range": "0.02 eV, of values near zero"}}, "top_in_rev-vdW-DF2": {"depth_Å": 1.6, "height_over_the_clean_face's_outermost_atoms_Å": -2.29, "nearest_neighbours_Å": {"Co": [2.06, 2.45], "Si": [2.15, 2.15]}, "bader_charge_e": -0.91, "largest_move_of_a_film_atom_Å": 0.81, "strain_energy_of_the_film_without_its_guests_on_the_structures_mesh_eV": 3.69, "wavenumbers_cm-1": "231 327", "it_and_its_neighbours_Å": "Cl 0.00 0.00 -2.29; Co -1.66 1.17 -1.97; Si -0.25 -2.07 -1.74; Si 1.87 0.92 -1.74; Co 1.97 -1.39 -1.90"}, "minima_on_its_two_sides_in_rev-vdW-DF2": {"outer": {"is": "with one of the film's atoms moved by over 1.5 Å", "depth_Å": 1.37, "eV_against_the_top_on_the_structures_mesh": -2.06}, "inner": {"is": "shallow", "depth_Å": 1.66, "eV_against_the_top_on_the_structures_mesh": -0.02}}}, "from the shallow state to the deep state": {"route": "PET-MAD's route has 9 saddles, of which DFT tried the highest 2. DFT tried the tops of 3 routes.", "inward": {"no_single_barrier_or_rate": "In rev-vdW-DF2 on the structures' mesh, the route passes a minimum 2.04 eV under this state, at a depth of 1.4 Å, from which it has to climb 1.46 eV. That minimum would hold the atom, and the top's height wouldn't give the time that this way takes.", "top_over_this_state_eV": {"rev-vdW-DF2": 0.01, "RPBE": -0.01, "BEEF-vdW": -0.01, "r²SCAN+rVV10": -0.01, "range": "0.02 eV, of values near zero"}}, "outward": {"no_single_barrier_or_rate": "In rev-vdW-DF2 on the structures' mesh, the route passes a minimum 1.41 eV under this state, at a depth of 1.4 Å, from which it has to climb 2.06 eV. That minimum would hold the atom, and the top's height wouldn't give the time that this way takes.", "top_over_this_state_eV": {"rev-vdW-DF2": 0.49, "RPBE": 0.54, "BEEF-vdW": 0.56, "r²SCAN+rVV10": 0.59, "range": "0.10 eV, 18% of their mean size"}}, "top_in_rev-vdW-DF2": {"depth_Å": 1.6, "height_over_the_clean_face's_outermost_atoms_Å": -2.29, "nearest_neighbours_Å": {"Co": [2.06, 2.44], "Si": [2.15, 2.15]}, "bader_charge_e": -0.91, "largest_move_of_a_film_atom_Å": 0.82, "strain_energy_of_the_film_without_its_guests_on_the_structures_mesh_eV": 3.69, "wavenumbers_cm-1": "239 329", "it_and_its_neighbours_Å": "Cl 0.00 0.00 -2.29; Co -1.66 1.17 -1.95; Si -0.25 -2.07 -1.74; Si 1.86 0.92 -1.74; Co 1.97 -1.39 -1.90"}, "minima_on_its_two_sides_in_rev-vdW-DF2": {"outer": {"is": "shallow", "depth_Å": 1.66, "eV_against_the_top_on_the_structures_mesh": -0.02}, "inner": {"is": "with one of the film's atoms moved by over 1.5 Å", "depth_Å": 1.36, "eV_against_the_top_on_the_structures_mesh": -2.06}}}}, "doubts": ["Some of these results are doubtful; see the notes after them."], "notes_on_the_results": {"doubts": ["The shallow state isn't the lowest that was found. A structure with one of the film's atoms moved by over 1.5 Å lies 2.40 eV lower, in rev-vdW-DF2 on the structures' mesh, and such structures weren't sought for themselves.", "The deep state isn't the lowest that was found. A structure with one of the film's atoms moved by over 1.5 Å lies 1.12 eV lower, in rev-vdW-DF2 on the structures' mesh, and such structures weren't sought for themselves.", "The top before the shallow state may be too high, as another route couldn't be settled in DFT. Its proposed saddle didn't converge.", "The top before the deep state may be too high, as another route couldn't be settled in DFT. Its proposed saddle didn't converge."]}, "run_times": ["rev-vdW-DF2 single points on a crystal at several volumes in VASP (3 atoms): 390 s on 16 vCPUs (AMD EPYC).", "RPBE single points on a crystal at several volumes in VASP (3 atoms): 37 s on 16 vCPUs (AMD EPYC).", "BEEF-vdW single points on a crystal at several volumes in VASP (3 atoms): 445 s on 16 vCPUs (AMD EPYC).", "r²SCAN+rVV10 single points on a crystal at several volumes in VASP (3 atoms): 148 s on 16 vCPUs (AMD EPYC).", "a search with the learned potential PET-MAD, 6 runs (72 to 73 atoms): 32 to 7,592 s each on 16 vCPUs (AMD EPYC, Intel Xeon).", "rev-vdW-DF2 relaxation of a slab in VASP, with the learned potential PET-MAD choosing the steps, 16 runs (72 to 73 atoms): 184 to 2,063 s each on 16 vCPUs (AMD EPYC, Intel Xeon).", "rev-vdW-DF2 single point on a slab in VASP, with Bader's charges by critic2, 7 runs (72 to 73 atoms): 429 to 1,161 s each on 16 vCPUs (AMD EPYC, Intel Xeon).", "RPBE, BEEF-vdW and r²SCAN+rVV10 single points on a slab in VASP, 6 runs (72 to 73 atoms): 2,089 to 3,511 s each on 16 vCPUs (AMD EPYC, Intel Xeon).", "rev-vdW-DF2 test for spin in VASP (72 atoms): 1,066 s on 16 vCPUs (AMD EPYC).", "rev-vdW-DF2 test for spin, force constants of a guest, and single point without it in VASP, 5 runs (73 atoms): 862 to 1,630 s each on 16 vCPUs (AMD EPYC).", "rev-vdW-DF2 search for a saddle in VASP, with the learned potential PET-MAD choosing the steps, 7 runs (73 atoms): 659 to 1,636 s each on 16 vCPUs (AMD EPYC, Intel Xeon).", "rev-vdW-DF2 relaxations from a saddle's two sides in VASP, with the learned potential PET-MAD choosing the steps, 2 runs (73 atoms): 986 to 1,267 s each on 16 vCPUs (AMD EPYC).", "rev-vdW-DF2 relaxation of a molecule, and its single points in four functionals, in VASP, 2 runs (2 atoms): 132 to 182 s each on 16 vCPUs (AMD EPYC)."]}